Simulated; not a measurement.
{"formula": "YNi4CuSn2", "space_group": "R-3m", "property": "electric field gradients and quadrupole couplings", "method": {"name": "r²SCAN", "program": "our DFT code", "known_error": "In our tests on 74 crystals, 83 quadrupole couplings of various elements lay typically 10% from the measured ones, and within 25% four times in five, though small ones can be far off."}, "notes": ["The gradients are for atoms at rest. Vzz is the tensor's principal value of largest size. A coupling is the size of eQVzz/h, for the isotope's tabulated quadrupole moment Q (Stone, IAEA, INDC(NDS)-0833, 2021). A site's number counts its element's sites in the structure's order.", "Spin–orbit coupling is left out, which can move the gradients at and beside Sn. In our tests it moved some heavy elements' by next to nothing, and Bi's in Bi₂Se₃ by over half."], "caution": "Some of these results are doubtful; see the notes after them.", "values": {"sites": {"Y": {"Vzz_1e21_V_per_m2": -1.84, "asymmetry": 0.0}, "Ni1": {"Vzz_1e21_V_per_m2": 1.77, "asymmetry": 0.0, "isotope": "61Ni", "quadrupole_coupling_size_MHz": 6.95, "highest_NQR_line_MHz": 3.47}, "Ni2": {"Vzz_1e21_V_per_m2": -2.14, "asymmetry": 0.0, "isotope": "61Ni", "quadrupole_coupling_size_MHz": 8.4, "highest_NQR_line_MHz": 4.2}, "Cu": {"Vzz_1e21_V_per_m2": -0.25, "asymmetry": 0.0, "Vzz_axis": "along c (towards a neighbouring Ni)", "isotope": "63Cu", "quadrupole_coupling_size_MHz": 1.36, "highest_NQR_line_MHz": 0.678}, "Sn": {"Vzz_1e21_V_per_m2": 9.82, "asymmetry": 0.0}}}, "structure": {"cell": {"a": 4.195, "c": 24.573}, "sites": [["Y", "3a", 0, 0, 0], ["Ni", "6c", 0, 0, 0.1331], ["Ni", "6c", 0, 0, 0.4035], ["Cu", "3b", 0, 0, 0.5], ["Sn", "6c", 0, 0, 0.2402]], "relaxed_in": "r²SCAN", "starting_structure": "a calculated one from the Alexandria database"}, "ground_state": {"method": "r²SCAN", "program": "our DFT code", "energy_above_hull_meV_per_atom": 91, "magnetic_order": "none"}, "notes_on_the_results": {"notes": ["At Cu, a coarser mesh of k-points changes the gradient by 10%.", "By Löwdin's projections, Cu's d orbitals hold 9.75 electrons, and dxy + dx²−y² − (dxz + dyz)/2 − dz² is 0.00, with z along the axis of Vzz. These counts move charge from anions to cations, so they compare only between sites with like neighbours, and to about 0.03 electron. A positive imbalance makes Vzz more positive, but uneven p orbitals, which aren't counted, often outweigh it.", "The gradient at Ni1 and Ni2 is less sure than the known error says. In our repeats of gradients over 0.3 × 10²¹ V/m² that passed our other checks, our DFT code's and VASP's sizes differed by over a quarter at 17 of 48 sites of Ni and 12 of 44 of Ir, against 4% of all others.", "At Y, Ni1, Ni2 and Sn, a coarser mesh of k-points may change the gradient by up to a quarter, or by 0.04 × 10²¹ V/m² where it is small."]}, "run_times": {"this_property": ["Our DFT code, r²SCAN single point with electric field gradients, 2 runs (8 atoms): 14 s (1,728 k-points) and 24 s (3,200 k-points) on 16 vCPUs (AMD EPYC).", "Our DFT code, r²SCAN single point (8 atoms, 722 k-points): 18 s on 4 vCPUs (AMD EPYC).", "Together these used 11 vCPU-minutes."]}}